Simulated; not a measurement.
{"material": "Cu₃Au(111) on Sn-ended CaSnO₃(010) (orthorhombic perovskite structure)", "family": "metal films on oxides and halides", "design": {"metal": "Cu3Au(111)", "substrate": "CaSnO3(010):Sn"}, "interface": "Cu₃Au(111) on Sn-ended CaSnO₃(010) (orthorhombic perovskite structure)", "metal_structure": "L1₂", "model": "A clean film on a clean face, at 0 K. It is strained to a common cell with at least six of its atoms to a layer, and never to a smaller one or a multiple of that, even where the two lattices match, so it usually meets the face at many different sites. The work of adhesion is the work to part them, or twice the metal's surface energy if that is less. The contact angle follows from it by the Young–Dupré equation.", "method": "r²SCAN+rVV10 with PAW at 450 eV, in the DFT code. The learned potential PET-MAD searched for the face's reconstruction and the film's placing, and DFT relaxed the lowest that it found, with the ceramic's lower half held and the film's outer layers rigid. There is no dipole correction. Each material's crystal and surface energy, and an insulator's band edges, were calculated once beforehand, and aren't among this design's timed runs.", "check_against_measurements": {"summary": "The work of adhesion was compared with published wetting, mostly read at second hand (Harding 1970, Ogino 1973, Li 1992, Gladkikh 2015, and others). Nearly all is of liquid drops, whose works were divided by 0.78, the median ratio of the liquids' measured tensions to the calculated surface energies. On 46 pairs, changes were 0.73 J/m² off, against 0.84 for predicting none, but changes of substrate alone were no better than predicting none, and Fe, Co and Ni on silica came out about 1 J/m² too low. So the least change is supported only for a change of metal. A single contact angle, fitted to all pairs, does better, at 0.60. Pairs that reacted in the laboratory were left out, though some are allowed here, such as Ti on MgO. The angle was not scored, and the height and the barrier are unchecked. Three pairs that were found later, on Y₂O₃ and BaTiO₃, were missed by 0.4 to 0.6 J/m², and leave those figures nearly as they are. Only 16 of the listed crystals were compared, so the rest are unchecked, as are films of Sb, Bi and compounds.", "properties": {"work of adhesion": {"bar": "missed, with an error in a change of 0.73 J/m² where at most 0.45 was allowed, and 73% of signs right where 80% were needed", "least_change_taken_as_resolved": "0.8 J/m²"}}, "failed": {"a work of adhesion's change between two substrates": "an error in a change of 0.68 J/m², against a bar of 0.45 and 0.60 for predicting no change"}}, "warnings": ["This face's ending names its highest atoms, or an ionic crystal's highest cation, which needn't make up its whole outer plane.", "The film is perfectly ordered, and none of its elements is let gather at a face. Its contact angle is only formal."], "work_of_adhesion_J_per_m2": 1.44, "work_to_part_J_per_m2": 1.44, "work_to_part_before_sides_relax_J_per_m2": 1.84, "work_to_part_by_PET_MAD_J_per_m2": 0.98, "given_back_as_sides_relax_J_per_m2": {"film": 0.11, "ceramic": 0.29}, "contact_angle_degrees": 97, "metal_surface_energy_J_per_m2": 1.63, "ceramic_surface_energy_mean_of_both_faces_J_per_m2": 1.57, "first_layer_above_highest_ceramic_atom_angstrom": 1.92, "first_layer_to_nearest_ceramic_atom": {"Au–Ca": {"least_angstrom": 4.5, "mean_angstrom": 4.81, "film_atoms": 4, "film_atoms_near_the_least": 2, "near_means_within_angstrom": 0.35}, "Au–O": {"least_angstrom": 2.35, "mean_angstrom": 2.75, "film_atoms": 4, "film_atoms_near_the_least": 1, "near_means_within_angstrom": 0.35}, "Au–Sn": {"least_angstrom": 2.69, "mean_angstrom": 3.03, "film_atoms": 4, "film_atoms_near_the_least": 2, "near_means_within_angstrom": 0.35}, "Cu–Ca": {"least_angstrom": 4.3, "mean_angstrom": 4.76, "film_atoms": 12, "film_atoms_near_the_least": 4, "near_means_within_angstrom": 0.35}, "Cu–O": {"least_angstrom": 2.03, "mean_angstrom": 2.61, "film_atoms": 12, "film_atoms_near_the_least": 5, "near_means_within_angstrom": 0.35}, "Cu–Sn": {"least_angstrom": 2.67, "mean_angstrom": 2.98, "film_atoms": 12, "film_atoms_near_the_least": 7, "near_means_within_angstrom": 0.35}}, "in_the_top_angstrom_of_a_cell_of_the_bare_face": "4 O and 2 Sn", "area_angstrom2": 93.5, "film_principal_strains": [0.0462, -0.0655], "angle_as_laid_between_film_shortest_in_plane_bond_and_face_shortest_repeat_degrees": 0.0, "k_mesh": [5, 2, 1], "electron_barrier_with_HSE06_edges_eV": 1.5, "ceramic_HSE06_gap_on_its_mesh_eV": 4.28, "barrier_range_over_the_middle_atoms_eV": 0.17, "barrier_definition": "The bulk's HSE06 conduction edge, lined up on the electrostatic potential at the slab's middle atoms, less the slab's r²SCAN+rVV10 Fermi level. The range is the span of those atoms' line-ups. That span is between single sites of a thin, relaxed slab, and isn't the mean's error. In 173 test designs the innermost atoms alone moved the mean by at most about 0.25 eV.", "bulk_HSE06_and_r2SCAN_edges_seconds_on_16_CPUs": 194, "crystals": ["CaSnO₃ is indexed in Pnma, with a = 5.670 Å, b = 7.870 Å, c = 5.498 Å, as DFT relaxed it. It started from the Crystallography Open Database's entry 9015404, which PET-MAD relaxed first.", "Cu₃Au is indexed in Pm-3m, with a = 3.716 Å, as DFT relaxed it. It started from the Crystallography Open Database's entry 9013496, which PET-MAD relaxed first."], "structure_relaxed_by_PET_MAD": {"cell_angstrom": [[5.498, 0.0, 0.0], [0.0, 17.011, 0.0], [0.0, 0.0, 33.848]], "elements": ["Ca", "Ca", "Ca", "Ca", "Ca", "Ca", "O", "O", "O", "O", "O", "O", "O", "O", "O", "O", "O", "O", "Sn", "Sn", "Sn", "Sn", "Sn", "Sn", "O", "O", "O", "O", "O", "O", "Ca", "Ca", "Ca", "Ca", "Ca", "Ca", "O", "O", "O", "O", "O", "O", "O", "O", "O", "O", "O", "O", "Sn", "Sn", "Sn", "Sn", "Sn", "Sn", "O", "O", "O", "O", "O", "O", "Ca", "Ca", "Ca", "Ca", "Ca", "Ca", "O", "O", "O", "O", "O", "O", "O", "O", "O", "O", "O", "O", "Sn", "Sn", "Sn", "Sn", "Sn", "Sn", "O", "O", "O", "O", "O", "O", "Ca", "Ca", "Ca", "Ca", "Ca", "Ca", "O", "O", "O", "O", "O", "O", "O", "O", "O", "O", "O", "O", "Sn", "Sn", "Sn", "Sn", "Sn", "Sn", "O", "O", "O", "O", "O", "O", "Cu", "Cu", "Cu", "Cu", "Cu", "Cu", "Cu", "Cu", "Cu", "Cu", "Cu", "Cu", "Au", "Au", "Au", "Au", "Cu", "Cu", "Cu", "Cu", "Cu", "Cu", "Cu", "Cu", "Cu", "Cu", "Cu", "Cu", "Au", "Au", "Au", "Au", "Cu", "Cu", "Cu", "Cu", "Cu", "Cu", "Cu", "Cu", "Cu", "Cu", "Cu", "Cu", "Au", "Au", "Au", "Au", "Cu", "Cu", "Cu", "Cu", "Cu", "Cu", "Cu", "Cu", "Cu", "Cu", "Cu", "Cu", "Au", "Au", "Au", "Au"], "positions_angstrom": [[2.871, 0.36, 5.681], [2.871, 6.03, 5.681], [2.871, 11.7, 5.681], [5.37, 3.195, 5.681], [5.37, 8.865, 5.681], [5.37, 14.535, 5.681], [3.223, 2.606, 5.5], [3.223, 8.276, 5.5], [3.223, 13.946, 5.5], [5.018, 5.441, 5.5], [5.018, 11.111, 5.5], [5.018, 16.782, 5.5], [1.713, 4.588, 7.066], [1.713, 10.258, 7.066], [1.713, 15.929, 7.066], [1.03, 1.754, 7.066], [1.03, 7.424, 7.066], [1.03, 13.094, 7.066], [2.73, 2.85, 7.451], [2.73, 8.521, 7.451], [2.73, 14.191, 7.451], [0.014, 0.015, 7.451], [0.014, 5.686, 7.451], [0.014, 11.356, 7.451], [3.796, 1.109, 7.883], [3.796, 6.779, 7.883], [3.796, 12.45, 7.883], [4.446, 3.944, 7.883], [4.446, 9.614, 7.883], [4.446, 15.285, 7.883], [2.822, 5.36, 9.44], [2.822, 11.03, 9.44], [2.822, 16.701, 9.44], [5.422, 2.525, 9.439], [5.422, 8.195, 9.439], [5.422, 13.866, 9.439], [2.181, 3.057, 9.436], [2.181, 8.728, 9.436], [2.181, 14.398, 9.436], [0.565, 0.222, 9.436], [0.565, 5.892, 9.436], [0.565, 11.563, 9.436], [4.416, 3.97, 10.986], [4.416, 9.64, 10.986], [4.416, 15.31, 10.986], [3.829, 1.135, 10.986], [3.829, 6.805, 10.986], [3.829, 12.475, 10.986], [0.001, 17.01, 11.4], [0.001, 5.67, 11.4], [0.001, 11.34, 11.4], [2.747, 2.834, 11.4], [2.747, 8.505, 11.4], [2.747, 14.175, 11.4], [1.084, 1.697, 11.836], [1.084, 7.367, 11.836], [1.084, 13.038, 11.836], [1.665, 4.532, 11.836], [1.665, 10.203, 11.836], [1.665, 15.873, 11.836], [2.682, 0.302, 13.373], [2.681, 5.968, 13.364], [2.669, 11.652, 13.375], [0.082, 3.136, 13.384], [0.066, 8.803, 13.366], [0.076, 14.487, 13.37], [3.315, 2.627, 13.388], [3.308, 8.288, 13.388], [3.314, 13.98, 13.384], [4.942, 5.465, 13.392], [4.927, 11.123, 13.376], [4.944, 16.81, 13.394], [1.688, 4.553, 14.951], [1.661, 10.211, 14.954], [1.678, 15.897, 14.952], [1.089, 1.717, 14.981], [1.075, 7.385, 14.947], [1.081, 13.054, 14.934], [2.769, 2.852, 15.363], [2.735, 8.504, 15.36], [2.746, 14.192, 15.36], [5.51, 0.006, 15.377], [5.516, 5.679, 15.367], [5.485, 11.357, 15.337], [3.859, 1.159, 15.805], [3.857, 6.838, 15.82], [3.828, 12.496, 15.759], [4.437, 3.99, 15.787], [4.379, 9.666, 15.783], [4.41, 15.337, 15.81], [2.875, 5.395, 17.358], [2.8, 11.05, 17.248], [2.853, 16.717, 17.337], [5.461, 2.523, 17.301], [5.371, 8.227, 17.311], [5.414, 13.914, 17.357], [2.199, 3.068, 17.352], [2.128, 8.712, 17.392], [2.176, 14.418, 17.352], [0.593, 0.194, 17.406], [0.622, 5.929, 17.369], [0.558, 11.535, 17.311], [4.436, 4.039, 18.753], [4.269, 9.751, 18.775], [4.31, 15.398, 18.894], [3.93, 1.219, 18.81], [3.95, 6.906, 18.873], [3.836, 12.533, 18.745], [-0.002, 17.007, 19.372], [0.058, 5.638, 19.309], [-0.071, 11.345, 19.243], [2.825, 2.838, 19.29], [2.736, 8.496, 19.329], [2.719, 14.126, 19.319], [1.089, 1.813, 19.799], [1.066, 7.385, 19.927], [0.926, 13.122, 19.56], [1.905, 4.658, 19.721], [1.524, 10.25, 19.899], [1.67, 15.868, 19.851], [4.011, 2.626, 21.924], [1.448, 15.356, 21.808], [4.204, 11.098, 21.907], [1.39, 6.872, 21.87], [2.682, 4.706, 21.65], [-0.01, 17.359, 22.019], [2.912, 13.2, 21.912], [0.119, 8.967, 21.775], [1.294, 2.446, 21.728], [4.245, 15.288, 21.823], [1.622, 11.038, 21.793], [4.25, 6.806, 21.912], [-0.039, 4.663, 21.878], [2.886, 17.436, 21.87], [0.134, 13.164, 21.819], [2.987, 8.908, 21.969], [1.5, 4.065, 23.933], [4.183, 16.865, 24.088], [1.493, 12.589, 23.995], [4.255, 8.323, 24.093], [0.104, 6.187, 24.061], [2.798, 1.953, 24.041], [0.11, 14.752, 23.968], [2.86, 10.487, 24.065], [4.166, 4.095, 24.042], [1.46, 16.866, 24.04], [4.275, 12.629, 24.023], [1.463, 8.344, 24.039], [2.806, 6.211, 23.992], [0.078, 2.002, 24.034], [2.828, 14.736, 24.031], [0.127, 10.469, 24.004], [4.219, 5.638, 26.203], [1.47, 18.396, 26.203], [4.219, 14.143, 26.203], [1.47, 9.891, 26.203], [0.096, 3.512, 26.203], [2.845, 16.27, 26.203], [0.096, 12.017, 26.203], [2.845, 7.764, 26.203], [1.47, 5.638, 26.203], [4.219, 18.396, 26.203], [1.47, 14.143, 26.203], [4.219, 9.891, 26.203], [2.845, 3.512, 26.203], [0.096, 16.27, 26.203], [2.845, 12.017, 26.203], [0.096, 7.764, 26.203], [4.219, 2.803, 28.348], [1.47, 15.561, 28.348], [4.219, 11.308, 28.348], [1.47, 7.056, 28.348], [2.845, 4.929, 28.348], [0.096, 17.687, 28.348], [2.845, 13.435, 28.348], [0.096, 9.182, 28.348], [1.47, 2.803, 28.348], [4.219, 15.561, 28.348], [1.47, 11.308, 28.348], [4.219, 7.056, 28.348], [0.096, 4.929, 28.348], [2.845, 17.687, 28.348], [0.096, 13.435, 28.348], [2.845, 9.182, 28.348]]}, "structure_relaxed_by_DFT": {"cell_angstrom": [[5.498, 0.0, 0.0], [0.0, 17.011, 0.0], [0.0, 0.0, 33.848]], "elements": ["Ca", "Ca", "Ca", "Ca", "Ca", "Ca", "O", "O", "O", "O", "O", "O", "O", "O", "O", "O", "O", "O", "Sn", "Sn", "Sn", "Sn", "Sn", "Sn", "O", "O", "O", "O", "O", "O", "Ca", "Ca", "Ca", "Ca", "Ca", "Ca", "O", "O", "O", "O", "O", "O", "O", "O", "O", "O", "O", "O", "Sn", "Sn", "Sn", "Sn", "Sn", "Sn", "O", "O", "O", "O", "O", "O", "Ca", "Ca", "Ca", "Ca", "Ca", "Ca", "O", "O", "O", "O", "O", "O", "O", "O", "O", "O", "O", "O", "Sn", "Sn", "Sn", "Sn", "Sn", "Sn", "O", "O", "O", "O", "O", "O", "Ca", "Ca", "Ca", "Ca", "Ca", "Ca", "O", "O", "O", "O", "O", "O", "O", "O", "O", "O", "O", "O", "Sn", "Sn", "Sn", "Sn", "Sn", "Sn", "O", "O", "O", "O", "O", "O", "Cu", "Cu", "Cu", "Cu", "Cu", "Cu", "Cu", "Cu", "Cu", "Cu", "Cu", "Cu", "Au", "Au", "Au", "Au", "Cu", "Cu", "Cu", "Cu", "Cu", "Cu", "Cu", "Cu", "Cu", "Cu", "Cu", "Cu", "Au", "Au", "Au", "Au", "Cu", "Cu", "Cu", "Cu", "Cu", "Cu", "Cu", "Cu", "Cu", "Cu", "Cu", "Cu", "Au", "Au", "Au", "Au", "Cu", "Cu", "Cu", "Cu", "Cu", "Cu", "Cu", "Cu", "Cu", "Cu", "Cu", "Cu", "Au", "Au", "Au", "Au"], "positions_angstrom": [[2.871, 0.36, 5.681], [2.871, 6.03, 5.681], [2.871, 11.7, 5.681], [5.37, 3.195, 5.681], [5.37, 8.865, 5.681], [5.37, 14.535, 5.681], [3.223, 2.606, 5.5], [3.223, 8.276, 5.5], [3.223, 13.946, 5.5], [5.018, 5.441, 5.5], [5.018, 11.111, 5.5], [5.018, 16.782, 5.5], [1.713, 4.588, 7.066], [1.713, 10.258, 7.066], [1.713, 15.929, 7.066], [1.03, 1.754, 7.066], [1.03, 7.424, 7.066], [1.03, 13.094, 7.066], [2.73, 2.85, 7.451], [2.73, 8.521, 7.451], [2.73, 14.191, 7.451], [0.014, 0.015, 7.451], [0.014, 5.686, 7.451], [0.014, 11.356, 7.451], [3.796, 1.109, 7.883], [3.796, 6.779, 7.883], [3.796, 12.45, 7.883], [4.446, 3.944, 7.883], [4.446, 9.614, 7.883], [4.446, 15.285, 7.883], [2.822, 5.36, 9.44], [2.822, 11.03, 9.44], [2.822, 16.701, 9.44], [5.422, 2.525, 9.439], [5.422, 8.195, 9.439], [5.422, 13.866, 9.439], [2.181, 3.057, 9.436], [2.181, 8.728, 9.436], [2.181, 14.398, 9.436], [0.565, 0.222, 9.436], [0.565, 5.892, 9.436], [0.565, 11.563, 9.436], [4.416, 3.97, 10.986], [4.416, 9.64, 10.986], [4.416, 15.31, 10.986], [3.829, 1.135, 10.986], [3.829, 6.805, 10.986], [3.829, 12.475, 10.986], [0.001, 17.01, 11.4], [0.001, 5.67, 11.4], [0.001, 11.34, 11.4], [2.747, 2.834, 11.4], [2.747, 8.505, 11.4], [2.747, 14.175, 11.4], [1.084, 1.697, 11.836], [1.084, 7.367, 11.836], [1.084, 13.038, 11.836], [1.665, 4.532, 11.836], [1.665, 10.203, 11.836], [1.665, 15.873, 11.836], [2.68, 0.311, 13.367], [2.68, 5.976, 13.358], [2.668, 11.658, 13.369], [0.079, 3.146, 13.377], [0.066, 8.81, 13.36], [0.073, 14.494, 13.361], [3.315, 2.624, 13.378], [3.309, 8.285, 13.38], [3.314, 13.974, 13.375], [4.939, 5.464, 13.382], [4.923, 11.12, 13.367], [4.938, 16.806, 13.382], [1.681, 4.552, 14.926], [1.66, 10.214, 14.933], [1.669, 15.895, 14.923], [1.085, 1.716, 14.955], [1.077, 7.385, 14.923], [1.078, 13.054, 14.91], [2.762, 2.854, 15.347], [2.735, 8.507, 15.348], [2.74, 14.194, 15.342], [5.506, 0.008, 15.359], [5.514, 5.683, 15.354], [5.484, 11.358, 15.322], [3.848, 1.155, 15.774], [3.85, 6.834, 15.795], [3.82, 12.493, 15.735], [4.433, 3.987, 15.759], [4.385, 9.662, 15.76], [4.406, 15.335, 15.778], [2.872, 5.391, 17.342], [2.8, 11.048, 17.238], [2.847, 16.723, 17.32], [5.447, 2.523, 17.287], [5.373, 8.226, 17.307], [5.404, 13.914, 17.33], [2.184, 3.072, 17.322], [2.126, 8.725, 17.354], [2.16, 14.426, 17.316], [0.59, 0.202, 17.368], [0.623, 5.936, 17.336], [0.563, 11.556, 17.283], [4.428, 4.044, 18.708], [4.273, 9.763, 18.731], [4.312, 15.404, 18.818], [3.921, 1.231, 18.755], [3.934, 6.908, 18.814], [3.83, 12.547, 18.704], [-0.016, 17.014, 19.336], [0.048, 5.64, 19.279], [-0.076, 11.359, 19.203], [2.816, 2.846, 19.256], [2.736, 8.505, 19.299], [2.72, 14.144, 19.278], [1.068, 1.826, 19.754], [1.028, 7.426, 19.862], [0.922, 13.147, 19.541], [1.907, 4.683, 19.667], [1.534, 10.276, 19.824], [1.684, 15.9, 19.789], [4.028, 2.597, 21.841], [1.461, 15.324, 21.738], [4.187, 11.071, 21.824], [1.367, 6.847, 21.79], [2.695, 4.687, 21.585], [0.002, 17.341, 21.982], [2.907, 13.174, 21.875], [0.128, 8.951, 21.659], [1.333, 2.448, 21.675], [4.246, 15.281, 21.722], [1.617, 11.016, 21.716], [4.258, 6.791, 21.756], [-0.04, 4.639, 21.86], [2.879, 17.416, 21.8], [0.118, 13.143, 21.754], [2.982, 8.877, 21.947], [1.505, 4.081, 23.888], [4.17, 16.872, 24.016], [1.482, 12.6, 23.929], [4.276, 8.331, 24.02], [0.102, 6.192, 23.972], [2.789, 1.958, 23.946], [0.109, 14.763, 23.884], [2.854, 10.497, 23.979], [4.149, 4.093, 23.98], [1.461, 16.87, 23.966], [4.287, 12.631, 23.961], [1.45, 8.344, 23.963], [2.824, 6.23, 23.889], [0.073, 2.009, 23.946], [2.833, 14.741, 23.946], [0.131, 10.472, 23.901], [4.218, 5.612, 26.098], [1.469, 18.37, 26.098], [4.218, 14.117, 26.098], [1.469, 9.865, 26.098], [0.095, 3.486, 26.098], [2.844, 16.244, 26.098], [0.095, 11.991, 26.098], [2.844, 7.738, 26.098], [1.469, 5.612, 26.098], [4.218, 18.37, 26.098], [1.469, 14.117, 26.098], [4.218, 9.865, 26.098], [2.844, 3.486, 26.098], [0.095, 16.244, 26.098], [2.844, 11.991, 26.098], [0.095, 7.738, 26.098], [4.218, 2.777, 28.244], [1.469, 15.535, 28.244], [4.218, 11.282, 28.244], [1.469, 7.03, 28.244], [2.844, 4.903, 28.244], [0.095, 17.661, 28.244], [2.844, 13.409, 28.244], [0.095, 9.156, 28.244], [1.469, 2.777, 28.244], [4.218, 15.535, 28.244], [1.469, 11.282, 28.244], [4.218, 7.03, 28.244], [0.095, 4.903, 28.244], [2.844, 17.661, 28.244], [0.095, 13.409, 28.244], [2.844, 9.156, 28.244]]}, "run_times": ["search of a film's placings with PET-MAD (184 atoms): 207 s on 16 vCPUs (AMD EPYC).", "r²SCAN+rVV10 relaxation of a slab, 5 runs (64 to 184 atoms): 104 to 987 s each on 16 vCPUs (AMD EPYC, Intel Xeon).", "r²SCAN+rVV10 levels of a slab (184 atoms): 256 s on 16 vCPUs (AMD EPYC)."]}